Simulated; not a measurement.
{"formula": "CdSnP2", "space_group": "I-42d", "property": "point defect", "of": {"defect": "O on P's site"}, "method": {"name": "r²SCAN+rVV10 supercell at one k-point, searched from several starting structures in PBEsol, corrected for its size, and set against HSE06's band edges", "program": "VASP 6.6.1, with our DFT code for the band edges and the permittivity, and pydefect 0.10.1 for the correction", "known_error": "Twenty donors' levels were 0.15 eV from measured ones on average, but the seven deeper than 0.1 eV were 0.4 off and the worst 1.4; formation energies were 0.5 eV off for Schottky and Frenkel pairs, nearly all in halides, and a like calculation of neutral oxygen vacancies was 0.8 eV off."}, "notes": ["Charges from +1 to −1 were calculated, in a supercell of 48 atoms whose images lie 11.0 Å apart. There, at one mean-value k-point, away from Γ, VASP relaxed nine defect structures with PBEsol, and then, with r²SCAN+rVV10, the best at each charge that the defect held. A relaxation stops, often at its first step in the second functional, once it is predicted to gain under 4 meV more in the first or 8 meV in the second, and that gain is counted. One that runs out of steps may have up to 50 meV left. The size correction (after Kumagai and Oba) uses a static permittivity of 13.2 to 13.4 by axis.", "O₂ is taken as no richer than at 1000 K and 1 bar, and all else is at 0 K.", "Only the nearest neighbours are listed, so longer bonds may be left out."], "caution": "Some of these results are doubtful; see the notes after them.", "structure": {"cell": {"a": 5.91, "c": 11.553}, "sites": [["Cd", "4a", 0, 0, 0], ["Sn", "4b", 0, 0, 0.5], ["P", "8d", 0.2571, 0.25, 0.125]], "relaxed_in": "r²SCAN+rVV10", "starting_structure": "a calculated one from the Materials Project"}, "values": {"host_band_gap_eV": 1.2, "stable_charges": null, "transition_levels": [{"charges": "+1/0", "above_valence_band_eV": null, "below_conduction_band_eV": null}, {"charges": "0/-1", "above_valence_band_eV": null, "below_conduction_band_eV": null}], "formation_energy_with_fermi_level_at_valence_band_top_eV": {"+1": 1.2, "0": null, "-1": 2.86}, "formation_energy_with_fermi_level_in_mid_gap_eV": null, "growth_for_these_energies": {"favours_the_defect": "most", "chemical_potentials_from_elements_at_0_K_eV": {"O": -3.32, "P": -0.33}, "in_equilibrium_with": ["elemental Cd", "elemental Sn", "solid Cd₂P₂O₇ from the Materials Project"]}, "unpaired_electrons": {"+1": 0, "0": 1, "-1": 0}}, "ground_state": {"method": "r²SCAN+rVV10", "program": "our DFT code", "energy_above_hull_meV_per_atom": 0, "magnetic_order": "none"}, "notes_on_the_results": {"notes": ["Aligned by the mean electrostatic potential, HSE06's valence-band top lies 0.24 eV below r²SCAN+rVV10's, and its conduction-band bottom 0.15 eV above r²SCAN+rVV10's, whose gap is 0.81 eV with the supercell's settings. These values leave out spin–orbit coupling, which hardly changes the ground state's gap. Unless it is said below, a deep level stays put while those edges move, so its depth changes by that edge's shift.", "The charges' crossing (+1/−1) lies 0.83 eV above the valence-band top.", "At a charge of +1, it has 2 Sn at 2.07 Å, where P had 2 Sn at 2.52 Å and 2 Cd at 2.56 Å, and lies 0.5 Å off the site. At a charge of −1, it has 1 Sn at 2.02 Å and 2 Cd at 2.30 Å, where P had 2 Sn at 2.52 Å and 2 Cd at 2.56 Å, and lies 0.7 Å off the site. At a charge of 0 the defect has the localised electron. 23% of its orbital is on one Sn, with 10% on one O, 8% on one P and 7% on another Sn nearby. The first Sn's bond to O, of 2.07 Å, lengthens by 0.22 Å, and its 3 bonds to P, of 2.53 Å, lengthen by 0.04 Å.", "The following capture's numbers are only for information, and aren't settled, since the energy of one of its two charges isn't. At a charge of 0 the defect can capture a hole from the valence-band top, which frees 0.79 eV. The atoms then move, by 7.7 amu^½ Å in mass-weighted distance, and give 0.27 eV to phonons, so the emission peaks at 0.52 eV. Of that relaxation, 0.05 eV is the correction for the cell's size, mostly for the ions' polarisation beyond it. The motion and its forces are only those within the cell. By the forces that set off that motion, the phonons' mean energy is 27 meV, and so the Huang–Rhys factor is 10. That makes the band 0.20 eV wide at half its height in the cold, and 0.29 eV at 300 K. The two states' parabolas cross 0.25 eV up, which is the classical barrier to capture without light. Any error in HSE06's gap passes into these energies.", "At a charge of 0 the electron is loosely trapped. In our tests such ones came out up to 1.1 eV deeper than in HSE06, so that charge's energy and levels aren't settled. That charge may be the lowest in mid-gap, so the energy there isn't settled.", "These numbers aren't settled, and are only for information. The charges that came out stable are +1, 0 and −1. With the Fermi level at the valence-band top, the formation energy came out at 1.99 eV at a charge of 0. A localised carrier's energy is from an orbital of the distorted cell without it, and moves with its band edge from r²SCAN to HSE06. Counted from the valence-band top, the runs put the level (+1/0) at 0.79 eV and the level (0/−1) at 0.87 eV. In mid-gap the formation energy came out at 1.80 eV.", "The remaining notes are on the crystal's structure and ground state.", "At its size, the gap in r²SCAN+rVV10 is typically 20 to 40% too narrow, by our tests, and can be under half the real one."]}, "run_times": {"this_property": ["Our DFT code, r²SCAN single point, 2 runs (8 atoms): 8 s (75 k-points) and 13 s (200 k-points) on 4 vCPUs (AMD EPYC).", "Our DFT code, r²SCAN single point with band energies, 3 runs (8 atoms): from 8 s (5×5×5 k-mesh, bands at 4 k-points) to 20 s (147 k-points, bands at 70 k-points) on 4 vCPUs (AMD EPYC), summing to 37 s.", "Our DFT code, HSE06 single point (8 atoms, 75 k-points): 27 s on 16 vCPUs (AMD EPYC).", "Our DFT code, r²SCAN DFPT Γ-point phonons, permittivity and Born charges with their ground state (8 atoms, 147 k-points, 147-point k-mesh for the density and further k-points of its own for the field's response): 46 s on 16 vCPUs (AMD EPYC).", "pydefect, finite-size charge corrections, 11 runs: 1 to 3 s each on 4 vCPUs (AMD EPYC), summing to 23 s.", "Its runs, timed or not, include those on the perfect crystal, and any on an element, but not those behind its hull of competing phases."]}}